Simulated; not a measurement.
{"formula": "Ba2SrV2O8", "space_group": "R3m", "property": "point defect", "of": {"defect": "O vacancy", "site_is_one_of": [["O", "3a", 0, 0, 0.5304], ["O", "3a", 0, 0, 0.8766], ["O", "9b", 0.1628, 0.8372, 0.7687], ["O", "9b", 0.1714, 0.8286, 0.3075]]}, "method": {"name": "r²SCAN supercell at one k-point, searched from several starting structures in PBEsol, corrected for its size, and set against HSE06's band edges", "program": "VASP 6.6.1, with our DFT code for the band edges and the permittivity, and pydefect 0.10.1 for the correction", "known_error": "Seven anion vacancies' levels were 0.6 eV from measured ones on average; formation energies were 0.5 eV off for Schottky and Frenkel pairs, nearly all in halides, and a like calculation of neutral oxygen vacancies was 0.8 eV off."}, "notes": ["Only the nearest neighbours are listed, so longer bonds may be left out.", "The remaining notes are on the crystal's structure and ground state.", "In our tests on thirteen oxides of pentavalent V, the gap in r²SCAN was from 13% narrower than the measured one to 30% wider, and more often wider."], "caution": "Some of these results are doubtful; see the notes after them.", "values": {"stable_charges": null, "transition_levels": null, "formation_energy_with_fermi_level_at_valence_band_top_eV": null, "formation_energy_with_fermi_level_in_mid_gap_eV": null}, "structure": {"cell": {"a": 5.728, "c": 20.931}, "sites": [["Ba", "3a", 0, 0, 0], ["Ba", "3a", 0, 0, 0.2041], ["Sr", "3a", 0, 0, 0.4094], ["V", "3a", 0, 0, 0.6121], ["V", "3a", 0, 0, 0.7957], ["O", "3a", 0, 0, 0.5304], ["O", "3a", 0, 0, 0.8766], ["O", "9b", 0.1628, 0.8372, 0.7687], ["O", "9b", 0.1714, 0.8286, 0.3075]], "relaxed_in": "r²SCAN", "starting_structure": "a calculated one from the Materials Project"}, "ground_state": {"method": "r²SCAN", "program": "our DFT code", "energy_above_hull_meV_per_atom": 9, "magnetic_order": "none"}, "notes_on_the_results": {"notes": ["Charges from +2 to 0 were calculated, in a supercell of 52 atoms whose images lie 9.6 Å apart. There, at one mean-value k-point, away from Γ, VASP relaxed eight defect structures with PBEsol, and then, with r²SCAN, the best at each charge that the defect held. A relaxation stops, often at its first step in the second functional, once it is predicted to gain under 4 meV more in the first or 8 meV in the second, and that gain is counted. One that runs out of steps may have up to 50 meV left. The size correction (after Kumagai and Oba) uses a static permittivity of 10 to 24 by axis. Of the four sites that O has, only three were calculated.", "The band edges are HSE06's, by our DFT code, 5.3 eV apart. Aligned by the mean electrostatic potential, HSE06's valence-band top lies 0.71 eV below r²SCAN's, and its conduction-band bottom 0.54 eV above r²SCAN's, whose gap is 4.10 eV with the supercell's settings. Unless it is said below, a deep level stays put while those edges move, so its depth changes by that edge's shift.", "The defect's levels aren't settled, since the perfect crystal itself gains by the distortion that the defect sets off.", "What follows is what came out all the same, and none of it is settled. Started from the distortion around one of the defect's states, the perfect supercell falls by 0.31 eV in PBEsol, and each state's energy may hold a gain of that kind. As the Fermi level rises through the gap, the defect's charge goes from +2 to +1, then 0. (+2/+1) lies 2.93 eV above the valence-band top and 2.41 eV below the conduction-band bottom. (+1/0) lies 3.78 eV above the valence-band top and 1.56 eV below the conduction-band bottom.", "At a charge of +2, one O atom nearby moves 1.7 Å, to lie between two empty sites, and then has 2 V at 1.84 Å, while one other O atom moves 1.2 Å towards the site. At a charge of +1, with one unpaired electron and 83% of the atoms' spin on one V, its nearest V (at first 1.71 Å away) moves about 0.15 Å outwards. At a charge of 0, its nearest V (at first 1.71 Å away) moves about 0.25 Å outwards.", "Formation energy, not settled: −0.09 eV with the Fermi level in mid-gap (−5.44 eV at the valence-band top and 1.28 eV at the conduction-band bottom), under the conditions of growth that favour the defect most, with a chemical potential, counted from the element at 0 K, of −4.09 eV for O, in equilibrium with solid Sr₃V₂O₈ from the Materials Project and solid Sr₃V₂O₇ from the Materials Project. Under the conditions that favour it least, it costs 2.99 eV more. Where the energy is below zero, the defect would form until it had moved the Fermi level. These energies put the crystal 9 meV per atom above its competing phases of other formulas, which is within the functional's error, so it is taken as level with them, which narrows the chemical potentials' range or fixes them.", "At a charge of +1 the defect can capture a hole from the valence-band top, which frees 2.93 eV. Its luminescence isn't settled, since its levels aren't, so these numbers are only for information. The atoms then rearrange, by 13.4 amu^½ Å in mass-weighted distance, and give 2.10 eV to phonons, so the emission peaks at 0.83 eV. Of that relaxation, 0.45 eV is the correction for the cell's size, mostly for the ions' polarisation beyond it. The motion and its forces are only those within the cell. An atom moves by 1.5 Å or more, so that distance is too long if a like site lies nearer. By the forces that set off that motion, the phonons' mean energy is 29 meV, and so the Huang–Rhys factor is 72. That makes the band 0.58 eV wide at half its height in the cold, and 0.81 eV at 300 K. The two states' parabolas cross 0.08 eV up, which is the classical barrier to capture without light. Any error in HSE06's gap passes into these energies.", "It didn't settle on every site, so a lower one may have been missed. No run was made at a negative charge, since the search stops where PBEsol shows no level of the defect's own for more electrons, so such a state isn't ruled out."]}, "run_times": {"this_property": ["Our DFT code, r²SCAN single point (13 atoms, 4×4×4 k-mesh): 11 s on 4 vCPUs (Intel Xeon).", "Our DFT code, HSE06 single point with band energies (13 atoms, 36 k-points, bands at 3 k-points): 29 s on 16 vCPUs (AMD EPYC).", "Our DFT code, r²SCAN single point with band energies (13 atoms, 108 k-points, bands at 4 k-points): 12 s on 4 vCPUs (Intel Xeon).", "Our DFT code, r²SCAN DFPT Γ-point phonons, permittivity and Born charges with their ground state (13 atoms, 4×4×4 k-mesh, further k-points of its own for the field's response): 22 s on 16 vCPUs (AMD EPYC).", "pydefect, finite-size charge corrections, 10 runs: 1 to 3 s each on 4 vCPUs (AMD EPYC), summing to 18 s.", "Its runs, timed or not, include those on the perfect crystal, and any on an element, but not those behind its hull of competing phases."]}}